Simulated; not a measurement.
{"formula": "YCo2Zn5", "space_group": "Immm", "property": "magnetic ground state among collinear orders", "method": {"name": "r²SCAN", "program": "dft", "known_error": "On metals of V to Ni other than oxides and halides in our tests, it told rightly whether a magnet has a net moment or is an antiferromagnet in 82 of 96, made strong magnets' net moments 14% too large on average, and gave moments to 13 of 22 that have no magnetic order. Its competing phases and elements may have used any of our builds. Put on one zero, their energies agreed within 0.13 meV per atom in nine of ten, but about one magnetic run in fifty ended in another state."}, "notes": ["The moments are spins alone, and a site's is that within a sphere whose radius is about 0.4 of its atom's shortest bond.", "r²SCAN puts the magnetic metals Cr, Fe and Co too low in energy beside many of their compounds, so one that has been made can seem unstable, most of all where that element is among its competing phases.", "Plain r²SCAN's moments in the antiferromagnetic metals that we tested were about right where the measured ones are large, but 1 to 2 μB too high where those are about 2 μB or less. Plain r²SCAN also gives moments, small or large, to many metals that have no magnetic order."], "caution": "Some of these results are doubtful; see the notes after them.", "values": {"magnetic_order": "antiferromagnetic", "kind_of_order_is_decided_in_this_method": true, "net_moment_μB_per_formula_unit": 0.0, "site_moments_μB": {"Co": [1.48, -1.48]}, "list_of_orders": [{"order": "the ground state's order (spins opposed in none of the Co–Co pairs at 3.70 Å, all at 4.07 Å and all at 4.58 Å)", "energy_meV_per_magnetic_atom": -81}, {"order": "spins opposed in none of the Co–Co pairs at 3.70 Å, all at 4.07 Å and none at 4.58 Å", "energy_meV_per_magnetic_atom": -37}, {"order": "spins opposed in none of the Co–Co pairs at 3.70 Å, half at 4.07 Å and all at 4.58 Å", "energy_meV_per_magnetic_atom": -19.1}, {"order": "spins opposed in none of the Co–Co pairs at 3.70 Å, half at 4.07 Å and none at 4.58 Å", "energy_meV_per_magnetic_atom": -12.2}, {"order": "parallel spins", "energy_meV_per_magnetic_atom": 0}, {"order": "spins opposed in all of the Co–Co pairs at 3.70 Å, half at 4.07 Å and none at 4.58 Å", "energy_meV_per_magnetic_atom": 58}]}, "structure": {"cell": {"a": 3.695, "b": 7.263, "c": 9.379}, "sites": [["Y", "2a", 0, 0, 0], ["Co", "4j", 0.5, 0, 0.2433], ["Zn", "2d", 0.5, 0, 0.5], ["Zn", "8l", 0, 0.1879, 0.3468]], "relaxed_in": "r²SCAN", "starting_structure": "a calculated one from the Alexandria database"}, "ground_state": {"method": "r²SCAN", "program": "dft", "energy_above_hull_meV_per_atom": 156}, "notes_on_the_results": {"notes": ["By their coarse meshes of k-points, the list's energies can be several meV off.", "Spins are parallel out to 3.70 Å, and opposed in all of the Co–Co pairs at 4.08 Å and in all at 4.56 Å. The spins form alternating (011) layers, 2.8 to 2.9 Å apart.", "This is the lowest state found from 12 collinear starts. The list's distances and energies, per Co, are from rougher runs with fewer k-points, on the structure relaxed from parallel spins. With the two compared states relaxed and with the full k-points, this state lies 84 meV per Co below parallel spins. The list leaves out further states, from −3.5 up."]}}